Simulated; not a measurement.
{"material": "monolayer WS₂ on NbS₂", "family": "contacts to monolayer semiconductors", "design": {"channel": "WS2", "contact": "NbS2", "face": null}, "system": "monolayer WS₂ on NbS₂", "channel": "WS₂", "contact": "NbS₂", "contact_structure": "2H", "contact_face": "(0001)", "method": "One unstrained sheet on a slab of the contact, relaxed in r²SCAN+rVV10 by our DFT code, with 0.1 eV of Gaussian smearing, from a structure that the learned potential PET-MAD had chosen and relaxed. The free sheet's HSE06 band edges, with spin–orbit shifts from r²SCAN in VASP, are placed by the electrostatic potential at the sheet's innermost atoms. The values are the cells' weighted mean.", "check_against_measurements": {"summary": "Against published spectra of 18 monolayers on clean conductors (such as those of Bruix et al.), hole barriers were 0.20 eV off (root mean square, and 0.64 at worst), and the change from one channel to another 0.13 eV off, while three monolayer transistors' electron barriers (Xing et al. and Liu et al.) were 0.16 to 0.63 eV under the calculated ones. The change from one contact to another is much less sure: in those spectra it was 0.23 eV off, no better than predicting no change (0.20), and in devices, mostly of thicker flakes that were calculated as one sheet, it was 0.34 eV off against 0.42, a gain that rests on one laboratory's series, with only 5 of 14 large calculated changes measured at half their size or more. One more measured contact gave no result, as its relaxation didn't settle. A later comparison, with one spectrum each of MoSSe, WSSe, PtTe₂, phosphorene, arsenene and PbI₂ (such as that of Sakano et al.), was worse: their hole barriers were 0.38 eV off (0.73 for phosphorene), and a change of channel 0.41 eV, against 0.73 for predicting none. Beyond those, only the dichalcogenides of Mo and W, PtSe₂, InSe and GaSe were compared. The other properties, the metallic compounds and most of the other contacts weren't.", "properties": {"electron barrier": {"bar": "missed, with an error of 0.23 eV in a change of contact in spectra, against 0.20 for predicting no change, though it met the bar in devices and, over all the spectra, for a change of channel", "least_change_taken_as_resolved": "0.45 eV"}, "hole barrier": {"bar": "missed, with an error of 0.23 eV in a change of contact in spectra, against 0.20 for predicting no change, though it met the bar in devices and, over all the spectra, for a change of channel", "least_change_taken_as_resolved": "0.45 eV"}}, "failed": {"a barrier's change between two contacts, against spectra": "an error in a change of 0.23 eV, against a bar of 0.40 and 0.20 for predicting no change, though it beat that against devices"}}, "limits": "This is an ideal, clean and static contact to an undoped sheet, unlike a metal that is evaporated straight onto one. The free sheet's edges are moved rigidly, which leaves out the contact's screening of the gap and the mixing of their states. Barriers read from transistors can be far lower. Only pure Fe, Co and Ni have spin, and no charge density wave is looked for, though a contact's free top layer can relax into one. The sheet can shift one thin slab's work function by up to about 0.3 eV.", "definitions": "The electron barrier is the sheet's conduction edge less the Fermi level, and the hole barrier the Fermi level less its valence edge. The spacing is between the two facing planes of atoms. The work of separation parts the two without letting either relax.", "free_sheet": {"structure": "2H", "lattice_A": [3.17, 3.17], "ionisation_energy_eV": 5.89, "electron_affinity_eV": 3.823}, "values": {"electron_barrier_eV": 1.972, "hole_barrier_eV": 0.095, "work_function_of_slab_underside_eV": 6.293, "vacuum_level_change_on_adding_sheet_eV": -0.493, "rigid_work_of_separation_J_per_m2": 0.31, "spacing_between_outer_planes_A": 3.28}, "cells": [{"contact_thickness": "2 layers", "contact_strains": [-0.002, -0.002], "area_A2": 182.7, "weight": 1, "values": {"electron_barrier_eV": 1.972, "hole_barrier_eV": 0.095, "work_function_of_slab_underside_eV": 6.293, "vacuum_level_change_on_adding_sheet_eV": -0.493, "rigid_work_of_separation_J_per_m2": 0.31, "spacing_between_outer_planes_A": 3.28}, "largest_force_eV_per_A": 0.013, "structure_from_learned_potential": {"cell_A": [[-4.754, 13.725, 0.0], [-9.509, -10.98, 0.0], [0.0, 0.0, 29.656]], "symbols": ["W", "S", "S", "W", "S", "S", "W", "S", "S", "W", "S", "S", "W", "S", "S", "W", "S", "S", "W", "S", "S", "W", "S", "S", "W", "S", "S", "W", "S", "S", "W", "S", "S", "W", "S", "S", "W", "S", "S", "W", "S", "S", "W", "S", "S", "W", "S", "S", "W", "S", "S", "W", "S", "S", "W", "S", "S", "W", "S", "S", "W", "S", "S", "S", "S", "S", "S", "S", "S", "S", "S", "S", "S", "S", "S", "S", "S", "S", "S", "S", "S", "S", "Nb", "Nb", "Nb", "Nb", "Nb", "Nb", "Nb", "Nb", "Nb", "Nb", "Nb", "Nb", "Nb", "Nb", "Nb", "Nb", "Nb", "Nb", "Nb", "S", "S", "S", "S", "S", "S", "S", "S", "S", "S", "S", "S", "S", "S", "S", "S", "S", "S", "S", "S", "S", "S", "S", "S", "S", "S", "S", "S", "S", "S", "S", "S", "S", "S", "S", "S", "S", "S", "Nb", "Nb", "Nb", "Nb", "Nb", "Nb", "Nb", "Nb", "Nb", "Nb", "Nb", "Nb", "Nb", "Nb", "Nb", "Nb", "Nb", "Nb", "Nb", "S", "S", "S", "S", "S", "S", "S", "S", "S", "S", "S", "S", "S", "S", "S", "S", "S", "S", "S"], "positions_A": [[-21.991, -5.318, 21.089], [-21.991, -3.489, 22.654], [-21.992, -3.488, 19.527], [-23.575, -2.573, 21.09], [-23.575, -0.742, 22.654], [-23.577, -0.738, 19.53], [-25.162, 0.172, 21.091], [-25.159, 2.002, 22.654], [-25.157, 1.999, 19.526], [-26.741, 2.917, 21.091], [-26.745, 4.747, 22.653], [-26.745, 4.748, 19.525], [-20.406, -2.578, 21.092], [-20.404, -0.744, 22.653], [-20.405, -0.753, 19.533], [-21.99, 0.171, 21.09], [-21.989, 2.002, 22.653], [-21.982, 2.002, 19.528], [-23.575, 2.914, 21.09], [-23.576, 4.746, 22.653], [-23.58, 4.743, 19.531], [-25.162, 5.662, 21.091], [-25.16, 7.493, 22.654], [-25.153, 7.497, 19.533], [-18.82, 0.17, 21.088], [-18.82, 2.001, 22.652], [-18.821, 1.999, 19.524], [-20.403, 2.917, 21.09], [-20.406, 4.746, 22.654], [-20.406, 4.746, 19.525], [-21.991, 5.658, 21.091], [-21.988, 7.49, 22.654], [-21.986, 7.484, 19.529], [-23.571, 8.407, 21.092], [-23.574, 10.236, 22.656], [-23.571, 10.235, 19.527], [-17.237, 2.913, 21.088], [-17.236, 4.746, 22.652], [-17.238, 4.748, 19.536], [-18.824, 5.663, 21.091], [-18.821, 7.492, 22.654], [-18.816, 7.494, 19.527], [-20.405, 8.405, 21.089], [-20.406, 10.236, 22.654], [-20.411, 10.238, 19.53], [-21.992, 11.152, 21.092], [-21.99, 12.983, 22.653], [-21.986, 12.982, 19.527], [-14.067, 2.915, 21.09], [-14.066, 4.746, 22.652], [-14.064, 4.741, 19.526], [-15.649, 5.661, 21.09], [-15.65, 7.491, 22.654], [-15.645, 7.49, 19.528], [-17.235, 8.404, 21.091], [-17.236, 10.236, 22.655], [-17.236, 10.23, 19.528], [-18.821, 11.148, 21.092], [-18.819, 12.982, 22.653], [-18.812, 12.978, 19.535], [-20.405, 13.896, 21.09], [-20.406, 15.726, 22.652], [-20.403, 15.724, 19.524], [-9.271, -7.649, 16.234], [-6.27, -6.21, 16.242], [-9.014, -4.343, 16.235], [-11.772, -2.445, 16.241], [-6.017, -2.87, 16.228], [-8.784, -1.012, 16.237], [-11.52, 0.866, 16.24], [-3.017, -1.442, 16.234], [-5.766, 0.434, 16.239], [-8.512, 2.322, 16.234], [-11.282, 4.182, 16.229], [-0.014, 0.005, 16.236], [-2.76, 1.878, 16.218], [-5.522, 3.756, 16.237], [-8.276, 5.643, 16.236], [-2.524, 5.201, 16.238], [-5.259, 7.076, 16.235], [-8.02, 8.956, 16.24], [-5.032, 10.407, 16.225], [-8.183, -6.066, 14.67], [-5.182, -4.619, 14.682], [-7.938, -2.742, 14.676], [-10.69, -0.864, 14.672], [-4.931, -1.293, 14.668], [-7.685, 0.581, 14.681], [-10.436, 2.456, 14.675], [-1.927, 0.145, 14.667], [-4.685, 2.025, 14.673], [-7.433, 3.906, 14.673], [-10.19, 5.782, 14.678], [-8.437, -9.389, 14.671], [-1.678, 3.474, 14.67], [-4.432, 5.347, 14.672], [-7.184, 7.226, 14.678], [-10.938, -4.187, 14.685], [-4.181, 8.671, 14.676], [-6.94, 10.548, 14.669], [-13.44, 1.015, 14.677], [-9.27, -7.656, 13.114], [-6.264, -6.21, 13.12], [-9.024, -4.333, 13.12], [-11.773, -2.459, 13.121], [-6.019, -2.89, 13.119], [-8.769, -1.009, 13.12], [-11.524, 0.868, 13.118], [-3.015, -1.444, 13.111], [-5.772, 0.437, 13.117], [-8.518, 2.311, 13.119], [-11.271, 4.189, 13.118], [-0.01, -0.002, 13.115], [-2.764, 1.88, 13.114], [-5.518, 3.756, 13.116], [-8.272, 5.638, 13.119], [-2.513, 5.207, 13.119], [-5.267, 7.081, 13.118], [-8.024, 8.954, 13.119], [-5.016, 10.403, 13.118], [-10.092, -5.923, 10.119], [-7.09, -4.478, 10.119], [-9.842, -2.6, 10.119], [-12.595, -0.722, 10.119], [-6.84, -1.156, 10.119], [-9.592, 0.722, 10.119], [-12.345, 2.6, 10.119], [-3.837, 0.289, 10.119], [-6.589, 2.167, 10.119], [-9.342, 4.045, 10.119], [-7.34, -7.801, 10.119], [-0.834, 1.734, 10.119], [-3.587, 3.612, 10.119], [-6.339, 5.49, 10.119], [-9.092, 7.368, 10.119], [-3.336, 6.934, 10.119], [-6.089, 8.813, 10.119], [-4.087, -3.034, 10.119], [-5.839, 12.135, 10.119], [-8.174, -6.068, 8.565], [-5.171, -4.623, 8.565], [-7.924, -2.745, 8.565], [-10.676, -0.867, 8.565], [-4.921, -1.3, 8.565], [-7.674, 0.578, 8.565], [-10.426, 2.456, 8.565], [-1.918, 0.144, 8.565], [-4.671, 2.023, 8.565], [-7.423, 3.901, 8.565], [-10.176, 5.779, 8.565], [-8.424, -9.39, 8.565], [-1.668, 3.467, 8.565], [-4.421, 5.345, 8.565], [-7.173, 7.223, 8.565], [-10.927, -4.19, 8.565], [-4.17, 8.668, 8.565], [-6.923, 10.546, 8.565], [-13.429, 1.011, 8.565], [-10.092, -5.923, 7.0], [-7.09, -4.478, 7.0], [-9.842, -2.6, 7.0], [-12.595, -0.722, 7.0], [-6.84, -1.156, 7.0], [-9.592, 0.722, 7.0], [-12.345, 2.6, 7.0], [-3.837, 0.289, 7.0], [-6.589, 2.167, 7.0], [-9.342, 4.045, 7.0], [-7.34, -7.801, 7.0], [-0.834, 1.734, 7.0], [-3.587, 3.612, 7.0], [-6.339, 5.49, 7.0], [-9.092, 7.368, 7.0], [-3.336, 6.934, 7.0], [-6.089, 8.813, 7.0], [-4.087, -3.034, 7.0], [-5.839, 12.135, 7.0]]}, "structure_after_dft": {"cell_A": [[-4.754, 13.725, 0.0], [-9.509, -10.98, 0.0], [0.0, 0.0, 29.656]], "symbols": ["W", "S", "S", "W", "S", "S", "W", "S", "S", "W", "S", "S", "W", "S", "S", "W", "S", "S", "W", "S", "S", "W", "S", "S", "W", "S", "S", "W", "S", "S", "W", "S", "S", "W", "S", "S", "W", "S", "S", "W", "S", "S", "W", "S", "S", "W", "S", "S", "W", "S", "S", "W", "S", "S", "W", "S", "S", "W", "S", "S", "W", "S", "S", "S", "S", "S", "S", "S", "S", "S", "S", "S", "S", "S", "S", "S", "S", "S", "S", "S", "S", "S", "Nb", "Nb", "Nb", "Nb", "Nb", "Nb", "Nb", "Nb", "Nb", "Nb", "Nb", "Nb", "Nb", "Nb", "Nb", "Nb", "Nb", "Nb", "Nb", "S", "S", "S", "S", "S", "S", "S", "S", "S", "S", "S", "S", "S", "S", "S", "S", "S", "S", "S", "S", "S", "S", "S", "S", "S", "S", "S", "S", "S", "S", "S", "S", "S", "S", "S", "S", "S", "S", "Nb", "Nb", "Nb", "Nb", "Nb", "Nb", "Nb", "Nb", "Nb", "Nb", "Nb", "Nb", "Nb", "Nb", "Nb", "Nb", "Nb", "Nb", "Nb", "S", "S", "S", "S", "S", "S", "S", "S", "S", "S", "S", "S", "S", "S", "S", "S", "S", "S", "S"], "positions_A": [[-21.991, -5.318, 21.049], [-21.991, -3.49, 22.612], [-21.993, -3.488, 19.485], [-23.574, -2.571, 21.05], [-23.576, -0.742, 22.613], [-23.577, -0.737, 19.492], [-25.162, 0.172, 21.05], [-25.158, 2.001, 22.612], [-25.158, 2.0, 19.484], [-26.74, 2.918, 21.05], [-26.744, 4.747, 22.613], [-26.746, 4.75, 19.486], [-20.405, -2.579, 21.051], [-20.404, -0.746, 22.613], [-20.406, -0.752, 19.496], [-21.989, 0.172, 21.052], [-21.987, 2.002, 22.613], [-21.982, 2.003, 19.49], [-23.574, 2.914, 21.049], [-23.577, 4.744, 22.613], [-23.581, 4.743, 19.493], [-25.161, 5.663, 21.052], [-25.158, 7.494, 22.613], [-25.154, 7.497, 19.496], [-18.82, 0.171, 21.049], [-18.82, 2.0, 22.612], [-18.821, 2.001, 19.485], [-20.402, 2.918, 21.05], [-20.405, 4.746, 22.614], [-20.406, 4.747, 19.486], [-21.991, 5.657, 21.051], [-21.987, 7.489, 22.613], [-21.986, 7.484, 19.491], [-23.57, 8.407, 21.052], [-23.574, 10.236, 22.614], [-23.572, 10.235, 19.485], [-17.236, 2.914, 21.05], [-17.236, 4.746, 22.614], [-17.239, 4.748, 19.501], [-18.823, 5.664, 21.051], [-18.82, 7.493, 22.613], [-18.816, 7.494, 19.486], [-20.404, 8.406, 21.049], [-20.407, 10.236, 22.613], [-20.412, 10.24, 19.491], [-21.992, 11.154, 21.05], [-21.989, 12.983, 22.612], [-21.988, 12.984, 19.487], [-14.067, 2.914, 21.05], [-14.065, 4.745, 22.613], [-14.066, 4.74, 19.487], [-15.648, 5.66, 21.051], [-15.648, 7.49, 22.613], [-15.645, 7.489, 19.488], [-17.232, 8.404, 21.05], [-17.236, 10.234, 22.613], [-17.238, 10.23, 19.488], [-18.821, 11.148, 21.052], [-18.818, 12.98, 22.614], [-18.813, 12.978, 19.498], [-20.403, 13.896, 21.05], [-20.406, 15.725, 22.613], [-20.405, 15.725, 19.486], [-9.264, -7.648, 16.212], [-6.261, -6.21, 16.213], [-9.01, -4.345, 16.206], [-11.762, -2.449, 16.212], [-6.01, -2.877, 16.203], [-8.775, -1.014, 16.209], [-11.514, 0.865, 16.216], [-3.009, -1.446, 16.215], [-5.762, 0.432, 16.217], [-8.504, 2.319, 16.209], [-11.271, 4.182, 16.205], [-0.004, 0.004, 16.217], [-2.753, 1.877, 16.199], [-5.514, 3.756, 16.214], [-8.27, 5.643, 16.208], [-2.518, 5.206, 16.213], [-5.252, 7.076, 16.206], [-8.014, 8.952, 16.212], [-5.022, 10.405, 16.201], [-8.176, -6.069, 14.643], [-5.179, -4.619, 14.653], [-7.93, -2.746, 14.651], [-10.686, -0.863, 14.644], [-4.925, -1.297, 14.647], [-7.682, 0.578, 14.657], [-10.43, 2.454, 14.653], [-1.925, 0.143, 14.651], [-4.676, 2.024, 14.654], [-7.428, 3.906, 14.649], [-10.187, 5.778, 14.651], [-8.43, -9.386, 14.652], [-1.676, 3.472, 14.651], [-4.428, 5.343, 14.645], [-7.175, 7.224, 14.65], [-10.932, -4.189, 14.655], [-4.175, 8.672, 14.651], [-6.934, 10.547, 14.647], [-13.434, 1.01, 14.656], [-9.266, -7.656, 13.096], [-6.256, -6.21, 13.096], [-9.015, -4.334, 13.096], [-11.766, -2.457, 13.097], [-6.012, -2.886, 13.096], [-8.763, -1.01, 13.099], [-11.519, 0.871, 13.098], [-3.008, -1.442, 13.095], [-5.765, 0.437, 13.102], [-8.512, 2.312, 13.1], [-11.267, 4.187, 13.098], [-0.005, 0.0, 13.103], [-2.758, 1.879, 13.097], [-5.512, 3.754, 13.096], [-8.266, 5.638, 13.098], [-2.507, 5.204, 13.097], [-5.257, 7.081, 13.096], [-8.015, 8.955, 13.098], [-5.012, 10.405, 13.097], [-10.092, -5.923, 10.182], [-7.09, -4.478, 10.182], [-9.842, -2.6, 10.182], [-12.595, -0.722, 10.182], [-6.84, -1.156, 10.182], [-9.592, 0.722, 10.182], [-12.345, 2.6, 10.182], [-3.837, 0.289, 10.182], [-6.589, 2.167, 10.182], [-9.342, 4.045, 10.182], [-7.34, -7.801, 10.182], [-0.834, 1.734, 10.182], [-3.587, 3.612, 10.182], [-6.339, 5.49, 10.182], [-9.092, 7.368, 10.182], [-3.336, 6.934, 10.182], [-6.089, 8.813, 10.182], [-4.087, -3.034, 10.182], [-5.839, 12.135, 10.182], [-8.174, -6.068, 8.633], [-5.171, -4.623, 8.633], [-7.924, -2.745, 8.633], [-10.676, -0.867, 8.633], [-4.921, -1.3, 8.633], [-7.674, 0.578, 8.633], [-10.426, 2.456, 8.633], [-1.918, 0.144, 8.633], [-4.671, 2.023, 8.633], [-7.423, 3.901, 8.633], [-10.176, 5.779, 8.633], [-8.424, -9.39, 8.633], [-1.668, 3.467, 8.633], [-4.421, 5.345, 8.633], [-7.173, 7.223, 8.633], [-10.927, -4.19, 8.633], [-4.17, 8.668, 8.633], [-6.923, 10.546, 8.633], [-13.429, 1.011, 8.633], [-10.092, -5.923, 7.069], [-7.09, -4.478, 7.069], [-9.842, -2.6, 7.069], [-12.595, -0.722, 7.069], [-6.84, -1.156, 7.069], [-9.592, 0.722, 7.069], [-12.345, 2.6, 7.069], [-3.837, 0.289, 7.069], [-6.589, 2.167, 7.069], [-9.342, 4.045, 7.069], [-7.34, -7.801, 7.069], [-0.834, 1.734, 7.069], [-3.587, 3.612, 7.069], [-6.339, 5.49, 7.069], [-9.092, 7.368, 7.069], [-3.336, 6.934, 7.069], [-6.089, 8.813, 7.069], [-4.087, -3.034, 7.069], [-5.839, 12.135, 7.069]]}}], "run_times": ["starting structure from the learned potential PET-MAD (177 atoms): 33 s on 16 vCPUs (AMD EPYC).", "r²SCAN+rVV10 relaxation in our DFT code (177 atoms): 779 s on 60 vCPUs (AMD EPYC).", "r²SCAN+rVV10 single point in our DFT code (177 atoms): 205 s on 60 vCPUs (AMD EPYC).", "r²SCAN+rVV10 single points on the whole and its two parts in our DFT code (177 atoms): 261 s on 60 vCPUs (AMD EPYC)."]}